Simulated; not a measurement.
{"formula": "Cs6YS4", "space_group": "P6_3mc", "property": "orbital make-up of the electronic states", "method": {"name": "r²SCAN+rVV10, with Löwdin's projections of the states", "program": "our DFT code", "known_error": "In our tests on 61 crystals, our DFT code and VASP agreed within 0.05 eV on a centre and 1 point on a share nine times in ten, but another choice of orbitals often changes a share by 10 to 60% of itself, and typically moves a centre by 0.1 eV, or by 0.3 for an early metal's d and 0.7 for a metal's p."}, "notes": ["Our DFT code projects the states on free atoms' orbitals, made orthogonal by Löwdin's method, and our own script averages over energy, so counts and shares are approximate.", "A shell's centre is the mean energy of the middle 80% of its filled states, over all its element's atoms, and its marks are the means around their 10% and 90% points. Its count includes its share of the bonds, so a formally empty shell has one too.", "Energies are from the valence-band top, and states are counted down to −17 eV. A shell may have gaps between its marks, so its centre is a mean and needn't be a level. Weight in a distant band can pull a mark far out, and the centre too.", "The shares of the highest filled and the lowest empty state are means over any states that are degenerate with them. Those within 0.3 eV can differ, since a flatter band nearby can outweigh that state.", "The empty d shell of Cs isn't projected on, so the other atoms' shares take in part of that weight.", "The d shell of Y is wide enough to take in part of the neighbours' states, so its weight in the filled states can be too high.", "These states are calculated without spin–orbit coupling, which would split Cs 5p.", "The remaining notes are on the crystal's structure and ground state.", "r²SCAN+rVV10 can choose the wrong magnetic order, or give one to a crystal that really has none."], "caution": "Some of these results are doubtful; see the notes after them.", "structure": {"cell": {"a": 11.114, "c": 8.314}, "sites": [["Cs", "6c", 0.1335, 0.8665, 0], ["Cs", "6c", 0.4681, 0.5319, 0.3004], ["Y", "2b", "1/3", "2/3", 0.7047], ["S", "2b", "1/3", "2/3", 0.0175], ["S", "6c", 0.2063, 0.7937, 0.5994]], "relaxed_in": "r²SCAN+rVV10", "starting_structure": "a calculated one from the Alexandria database"}, "values": {"filled_shells": {"Cs 5p": {"electrons_per_atom": 5.9, "centre_eV": -10.81, "lower_mark_eV": -11.2, "upper_mark_eV": -10.5}, "Y 4d": {"electrons_per_atom": 1.9, "centre_eV": null, "lower_mark_eV": null, "upper_mark_eV": -3.4}, "S 3p": {"electrons_per_atom": 5.2, "centre_eV": -3.46, "lower_mark_eV": -4.0, "upper_mark_eV": -3.0}}, "shares_within_0.3_eV_of_the_valence_band_top_percent": {"S 3p": 3, "Y 4d": 2, "the rest": 95}, "shares_within_0.3_eV_of_the_conduction_band_bottom_percent": {"Y 4d": 16, "S 3p": 2, "the rest": 82}, "shares_of_the_highest_filled_state_percent": {"S 3p": 3, "Y 4d": 3, "the rest": 94}, "shares_of_the_lowest_empty_state_percent": {"Y 4d": 15, "S 3p": 1, "the rest": 83}}, "ground_state": {"method": "r²SCAN+rVV10", "program": "our DFT code", "energy_above_hull_meV_per_atom": null, "magnetic_order": "antiferromagnetic"}, "notes_on_the_results": {"notes": ["Part of Y 4d lies far down, among the s bands, which pull its lower mark down to −12.8 eV, and can pull its centre too, which comes out at −4.63 eV, so neither is given as a value.", "The highest energy at which Cs 5p holds most of the states is −10.41 eV, and the next band begins 6.10 eV above that.", "The rest of the states lies in shells that aren't named, such as most elements' outer s, or in no orbital, as between the atoms. At the valence-band top and conduction-band bottom it is so large that the named shells are a poor description. Most metals' empty p shells aren't projected on, so their neighbours' counts and shares take in part of that weight.", "The remaining notes are on the crystal's structure and ground state.", "The spin density's absolute value adds up to 0.81 μB per formula unit, and the moments within atomic spheres, without their signs, to 0.04. Before it's relaxed, this state lies 14.1 meV per atom below the one without spin. DFT often gives a crystal a spread spin that the real one lacks, so that spin, and any gap that it opens, may not be real.", "The lowest ferromagnetic state lies 4.5 meV per atom above this one, with the full k-points and before either is relaxed.", "Another pattern of the spins is too close in energy to rank, so the pattern is in doubt, and with it the bands near the Fermi level.", "The energy above the hull has no value, since the competing phases weren't searched for spins that no one atom holds, which could lower them too."]}, "run_times": {"this_property": ["Our DFT code, r²SCAN+rVV10 single point with density of states (22 atoms, 36 k-points, 252-point k-mesh for the density of states, spin-polarised): 3.6 min on 16 vCPUs (Intel Xeon)."]}}